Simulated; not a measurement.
{"formula": "Sr3SnS4", "space_group": "I4/mmm", "property": "relaxed structure and formation energy", "method": {"name": "r²SCAN+rVV10", "program": "dft", "known_error": "On compounds with a large volume per atom in our tests, it missed measured formation enthalpies by 0.06 eV per atom and volumes by 1.7% on average. Its competing phases and elements may have used one too. Put on one zero, their energies agreed within 0.13 meV per atom in nine of ten, but about one magnetic run in fifty ended in another state."}, "notes": ["A learned potential took the relaxation's first steps, and DFT finished it. No distortion of lower symmetry was looked for, except any that an order of spins or orbitals brings, so the crystal may be unstable against one.", "The values with spin–orbit coupling rest on a further run, with no atom moved. All the others leave it out.", "The hull is built from a list of measured and predicted phases of these elements, in the same method. Most of those were relaxed by a learned potential and then loosely by DFT, which in a few left the potential's cell as it was.", "A label such as Sr1 counts that element's sites, in the structure's order.", "The formation energy is relative to fcc Sr (ferromagnetic in r²SCAN+rVV10, unlike the real metal; the moments lower that metal by about 8 meV per Sr atom), grey Sn and orthorhombic S₈.", "The gap in r²SCAN+rVV10 is typically 20 to 30% too narrow, by our tests.", "With spin–orbit coupling a gap in r²SCAN+rVV10 is usually too narrow, so it needn't be nearer the real one than the gap without."], "structure": {"cell": {"a": 5.963, "c": 11.948}, "sites": [["Sr", "2a", 0, 0, 0], ["Sr", "4d", 0, 0.5, 0.25], ["Sn", "2b", 0, 0, 0.5], ["S", "4c", 0, 0.5, 0], ["S", "4e", 0, 0, 0.2518]], "relaxed_in": "r²SCAN+rVV10", "before_relaxation": {"source": "a calculated one from the Alexandria database", "space_group": "I4/mmm", "cell": {"a": 6.009, "c": 12.055}, "sites": [["Sr", "2a", 0, 0, 0], ["Sr", "4d", 0, 0.5, 0.25], ["Sn", "2b", 0, 0, 0.5], ["S", "4c", 0, 0.5, 0], ["S", "4e", 0, 0, 0.2514]]}}, "values": {"formation_energy_eV_per_atom": -1.969, "energy_above_hull_meV_per_atom": 32, "cohesive_energy_eV_per_atom": 4.67, "band_gap_eV": 1.13, "gap_is_direct": false, "least_direct_gap_eV": 1.17, "density_g_per_cm3": 3.99, "volume_Å3_per_atom": 26.55, "magnetic_order": "none", "formation_energy_with_spin_orbit_eV_per_atom": -1.966, "band_gap_with_spin_orbit_eV": 1.03, "least_direct_gap_with_spin_orbit_eV": 1.06, "dimensions_of_bonding": 3, "is_polar": false, "nearest_neighbours_Å": {"Sn–S": 2.97, "Sr–S": 2.98}, "neighbours": {"Sr1": "6 S (4 at 2.98 and 2 at 3.01 Å) [SrS₆ octahedron]", "Sr2": "6 S (4 at 2.98 and 2 at 2.99 Å) [SrS₆ octahedron]", "Sn": "6 S (2 at 2.97 and 4 at 2.98 Å) [SnS₆ octahedron]", "S1": "4 Sr (2 at 2.98 and 2 at 2.99 Å) and 2 Sn at 2.98 Å", "S2": "1 Sn at 2.97 Å and 5 Sr (4 at 2.98 and 1 at 3.01 Å)"}, "lowest_mixture_of_other_formulas": [{"formula": "SrS", "space_group": "Fm-3m", "share_of_atoms": 0.5, "formation_energy_eV_per_atom": -2.489, "structure_is_from": "the Materials Project"}, {"formula": "SrSnS2", "space_group": "P2_1/c", "share_of_atoms": 0.5, "formation_energy_eV_per_atom": -1.512, "structure_is_by_analogy": true}], "energy_above_that_mixture_meV_per_atom": 32}, "notes_on_the_results": {"notes": ["Through its 6 S, Sr1 shares edges with 8 Sr and 4 Sn, and corners with 4 Sr (Sr–S–Sr 180°) and 2 Sn. Through its 6 S, Sr2 shares edges with 8 Sr and 4 Sn, and corners with 6 Sr (Sr–S–Sr 179 to 180°). Through its 6 S, Sn shares edges with 12 Sr, and corners with 2 Sr and 4 Sn (Sn–S–Sn 180°).", "Another structure of this formula, one from OQMD in space group Pmm2, lies 4 meV per atom below the crystal, which counts as a tie, and has nearly the same volume.", "No moments survive from a start with parallel spins.", "The band gap is indirect, from the zone-boundary point k = (0.5, 0.5, 0.5) to the zone-boundary point k = (0.5, 0.5, 0). At their nearest, the two edges' k-points lie 0.26 Å⁻¹ apart. The least direct gap lies at the zone-boundary point k = (0.5, 0.5, 0). Here k is in the reciprocal axes of the conventional cell."]}, "run_times": {"relaxation_and_ground_state": ["The learned potential PET-MAD, first guess at the structure, which DFT may not use (8 atoms): 19 s on 4 vCPUs (AMD EPYC).", "r²SCAN+rVV10 single point, 2 runs (8 atoms): 7 s (75 k-points, spin-polarised) and 7 s (32 k-points) on 4 vCPUs (AMD EPYC).", "r²SCAN+rVV10 relaxation (8 atoms, 75 k-points, 5 steps): 9 s on 4 vCPUs (AMD EPYC).", "r²SCAN+rVV10 relaxation (8 atoms, 200 k-points, 4 steps): 7 s on 16 vCPUs (AMD EPYC).", "r²SCAN+rVV10 single point with band energies, 4 runs (8 atoms, 75 k-points): from 7 s (bands at 5 k-points) to 12 s (bands at 50 k-points) on 4 vCPUs (AMD EPYC), summing to 36 s.", "r²SCAN+rVV10+SOC single point with band energies (8 atoms, 32 k-points, bands at 8 k-points): 14 s on 4 vCPUs (AMD EPYC).", "r²SCAN+rVV10+SOC single point with band energies (8 atoms, 32 k-points, with a search for the band edges over many further k-points): 10 s on 16 vCPUs (AMD EPYC).", "Together these used 11 vCPU-minutes."]}}